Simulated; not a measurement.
{"formula": "CsTlTcCl6", "space_group": "P-31c", "property": "relaxed structure and formation energy", "method": {"name": "r²SCAN+rVV10", "program": "our DFT code"}, "notes": ["A learned potential took the relaxation's first steps, and DFT finished it. No distortion of lower symmetry was looked for, except any that an order of spins or orbitals brings, so the crystal may be unstable against one.", "The values with spin–orbit coupling rest on a further run, with no atom moved and the spins started along c. All the others leave it out. In our tests on six compounds, our DFT code and VASP differed by 0.01 eV per atom on average in the coupling's effect on the formation energy.", "The hull is built from a list of measured and predicted phases of these elements, in the same method. Most of those were relaxed by a learned potential and then loosely by DFT, which in a few left the potential's cell as it was.", "In our tests the cohesive energies of 22 transition metals missed by 0.4 eV per atom on average, and a compound carries its elements' errors in proportion.", "Without spin–orbit coupling, which lowers free atoms of Tl, Pb, Bi and Po, the cohesive energy is too high.", "The density takes Tc's mass number as 98.", "The formation energy is relative to bcc Cs, hcp Tl, hcp Tc and Cl₂ molecules.", "Our list of phases has no other structure of this formula, so none was compared.", "Technetium has no stable isotope, so this crystal is radioactive.", "Its gap is called direct or indirect in the zone of the magnetic cell, which is twice as large as the crystal's primitive cell and folds its bands.", "Without a U, the gap in r²SCAN+rVV10 of a compound with moments on an open d shell can be several times too narrow.", "r²SCAN+rVV10 can choose the wrong magnetic order, or give one to a crystal that really has none."], "values": {"formation_energy_eV_per_atom": -1.397, "energy_above_hull_meV_per_atom": 118, "cohesive_energy_eV_per_atom": 3.36, "band_gap_eV": 1.97, "gap_is_direct": true, "least_direct_gap_eV": 1.97, "density_g_per_cm3": 3.6, "volume_Å3_per_atom": 33.23, "magnetic_order": "antiferromagnetic", "kind_of_order_is_decided_in_this_method": true, "net_moment_μB_per_formula_unit": 0.0, "formation_energy_with_spin_orbit_eV_per_atom": -1.376, "band_gap_with_spin_orbit_eV": 1.93, "dimensions_of_bonding": 3, "is_polar": false, "nearest_neighbours_Å": {"Tc–Cl": 2.36, "Tl–Cl": 3.21, "Cs–Cl": 3.36}, "neighbours": {"Cs": "6 Cl at 3.36 Å [CsCl₆ octahedron, angles 79 to 101°]", "Tl": "6 Cl at 3.21 Å", "Tc": "6 Cl at 2.36 Å [TcCl₆ octahedron]", "Cl": "1 Tc at 2.36 Å, 1 Tl at 3.21 Å and 1 Cs at 3.36 Å"}, "lowest_mixture_of_other_formulas": [{"formula": "Cs2TcCl6", "space_group": "Fm-3m", "share_of_atoms": 0.5, "formation_energy_eV_per_atom": -1.794, "structure_is_from": "the Materials Project"}, {"formula": "Tl2TcCl6", "space_group": "Fm-3m", "share_of_atoms": 0.5, "formation_energy_eV_per_atom": -1.236, "structure_is_from": "Alexandria"}], "energy_above_that_mixture_meV_per_atom": 118}, "structure": {"cell": {"a": 7.722, "c": 11.583}, "sites": [["Cs", "2b", 0, 0, 0], ["Tl", "2c", "1/3", "2/3", 0.25], ["Tc", "2d", "2/3", "1/3", 0.25], ["Cl", "12i", 0.0794, 0.4214, 0.6323]], "relaxed_in": "r²SCAN+rVV10", "before_relaxation": {"source": "a calculated one from the Alexandria database", "space_group": "P-31c", "cell": {"a": 7.658, "c": 13.412}, "sites": [["Cs", "2b", 0, 0, 0], ["Tl", "2c", "1/3", "2/3", 0.25], ["Tc", "2d", "2/3", "1/3", 0.25], ["Cl", "12i", 0.0787, 0.4151, 0.647]]}}, "notes_on_the_results": {"notes": ["Through its 6 Cl, Tl shares edges with 3 Tc. Through its 6 Cl, Tc shares edges with 3 Tl. That count leaves out Cs."], "on_the_method": {"known_error": "On compounds with a large volume per atom in our tests, it missed measured formation enthalpies by 0.06 eV per atom and volumes by 1.7% on average. Its competing phases and elements may have used any of our builds. Put on one zero, their energies agreed within 0.13 meV per atom in nine of ten, but about one magnetic run in fifty ended in another state."}}, "run_times": {"relaxation_and_ground_state": ["The learned potential PET-MAD, first guess at the structure, which DFT may not use (18 atoms): 15 s on 4 vCPUs (AMD EPYC).", "Our DFT code, r²SCAN+rVV10 single point, 11 runs (spin-polarised): from 5 s (18 atoms, 32 k-points, light settings) to 29 s (36 atoms, 24 k-points, light settings) on 16 vCPUs, summing to 2.7 min.", "Our DFT code, r²SCAN+rVV10 single point, 3 runs (18 atoms, 18 k-points, light settings): from 16 s to 27 s (spin-polarised) on 4 vCPUs (Intel Xeon), summing to 69 s.", "Our DFT code, r²SCAN+rVV10 relaxation, 8 runs (spin-polarised): from 11 s (18 atoms, 18 k-points, 2 steps) to 1.8 min (36 atoms, 48 k-points, 4 steps) on 16 vCPUs, summing to 6.4 min.", "Our DFT code, r²SCAN+rVV10 single point with band energies, 4 runs (36 atoms, spin-polarised): from 14 s (6 k-points, bands at 13 k-points) to 2.5 min (48 k-points, bands at 69 k-points) on 16 vCPUs, summing to 5.4 min.", "Our DFT code, r²SCAN+rVV10+SOC single point with band energies (36 atoms, 6 k-points, bands at 13 k-points): 2.6 min on 16 vCPUs (Intel Xeon).", "Together these used 4.7 vCPU-hours."]}}